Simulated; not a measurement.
{"formula": "NdScO3", "space_group": "Pnma", "property": "an insulator's quasiparticle gap, as photoemission measures it", "method": {"name": "G₀W₀, starting from the crystal as relaxed in r²SCAN", "program": "dft", "settings": {"start": "r²SCAN"}, "as_run": ["G₀W₀ from r²SCAN, by the DFT code, on the structure that r²SCAN relaxed in the DFT code, with the screening's full dependence on frequency and without spin–orbit coupling or phonons."], "by_quantity": ["band gap, least direct gap: G₀W₀ from r²SCAN"], "in_general": "One step of many-body perturbation theory corrects a starting functional's band edges for screened exchange and correlation. Excitons, phonons and spin–orbit coupling, which usually lower absorption edges, are left out. Started from r²SCAN it averaged 0.1 eV above 24 simple solids' measured gaps, and started from HSE06 0.3, scattering by 0.2. From r²SCAN, shallow filled d levels left gaps too narrow, by 1.4 eV in CuCl and 0.5 in ZnO, probably partly because our basis is incomplete. The DFT code calculates the quasiparticle levels. Our own scripts extrapolate them in plane waves and k-points, interpolate the corrections onto the crystal's denser bands, and for heavy atoms may estimate spin–orbit coupling from its effect in r²SCAN.", "caveats": ["Our PAW files hold the 4f electrons of Nd in the core, as those of a trivalent ion, so its 4f moments and levels are left out unless a method treats that shell by name."]}, "notes": ["G₀W₀ from r²SCAN, by the DFT code, on the structure that r²SCAN relaxed in the DFT code, with the screening's full dependence on frequency and without spin–orbit coupling or phonons.", "The 4f electrons of Nd are held in the core, so this is the gap between the other bands, and any 4f level inside it is missed. There is no harder PAW file with that core, so every run has the usual one for Nd."], "structure": {"cell": {"a": 5.8, "b": 8.02, "c": 5.579}, "sites": [["Nd", "4c", 0.0562, 0.25, 0.4844], ["Sc", "4a", 0, 0, 0], ["O", "4c", 0.4602, 0.25, 0.6081], ["O", "8d", 0.2002, 0.5572, 0.6991]], "relaxed_in": "r²SCAN", "starting_structure": "a measured one from the Crystallography Open Database"}, "values": {"band_gap_by_G₀W₀_from_r²SCAN_in_eV": 6.89, "least_direct_gap_by_G₀W₀_from_r²SCAN_in_eV": 6.89, "excess_of_the_least_direct_gap_over_the_band_gap_by_G₀W₀_from_r²SCAN_in_eV": 0}, "notes_on_the_results": {"notes": ["Band gap by G₀W₀: 6.89 eV, direct, at Γ. Other k-points, in another valley or along a flat band, lie so near an edge in energy that whether the gap is direct is too close to tell. Taken at face value, the conduction band is 0.05 eV higher at a point near k = (0.2, 0, 0.2) than at Γ. Here k is in the reciprocal axes of the conventional cell.", "In r²SCAN, G₀W₀'s two edge states lie 4.92 eV apart. With bare exact exchange in place of r²SCAN's exchange and correlation they would lie 16.5 eV apart, so screening takes back 9.6 eV. The quasiparticles' weights Z are 0.77 at the top and 0.80 at the bottom.", "Convergence: 32 k-points, with the screening and the empty bands cut off at 100 eV, give an unconverged 6.63 eV. Extrapolating the mesh, from 8 and 32 points, changes that by 0.00 eV. Extrapolating the basis, by runs with harder PAW files and cutoffs of up to 260 eV on a coarser mesh, and by a remainder that is fitted to higher cutoffs in small cells, changes it by +0.27 eV. The numerical error is about ±0.07 eV, mostly from the basis."], "on_the_method": {"caveats": ["The numerical error is about ±0.07 eV, mostly from the basis."], "uncertainty_of_the_calculation": {"band gap": "0.07 eV"}}}, "run_times": {"this_calculation": ["G₀W₀@r²SCAN quasiparticle energies with their ground state, 4 runs (20 atoms): from 1.7 min (2 k-points, 669 bands, 100 eV screening cutoff) to 8.1 min (2 k-points, 1,329 bands, 165 eV screening cutoff) on 4 vCPUs (Intel Xeon), summing to 21 min.", "G₀W₀@r²SCAN quasiparticle energies with their ground state, 2 runs (20 atoms): 6.1 min (2 k-points, 2,550 bands, 260 eV screening cutoff) and 15 min (32 k-points, 669 bands, 100 eV screening cutoff) on 16 vCPUs (AMD EPYC).", "r²SCAN single point with band energies (20 atoms, 36 k-points, bands at 6 k-points): 13 s on 4 vCPUs (Intel Xeon).", "Together these used 7.0 vCPU-hours."]}}